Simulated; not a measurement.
{"material": "amorphous Al₉₅Hf₅ oxide", "family": "amorphous high-κ oxides", "design": {"base": "Al", "second": "Hf", "second_percent": 5, "third": null, "third_percent": 0, "fourth": null, "fourth_percent": 0, "nitrogen": 0}, "nominal_atomic_percent": {"Al": 37.62, "Hf": 1.98, "O": 60.4}, "method": "One cell of this glass, which learned potentials quenched from the melt and DFT then relaxed. One cell's values scatter about the glass's. Springs kept the hot anions from pairing. So fast a quench leaves more disorder than a real glass has, and the composition may really crystallise or unmix. VASP then calculated the cells in r²SCAN+rVV10 at one k-point, without spin. A cell counts as relaxed if no force is over 0.15 eV/Å. A learned potential proposes how the ions follow a strain or a field, and directions in which it slides are pinned. That can leave one cell's modulus a fifth too high. The moduli are Voigt's averages, an upper bound. Neighbours are counted within 1.32 times the cation's usual distance to its three nearest anions, and their means are over the cations. The mean bond length averages each kind of bond's median. The formation energy is from the elements' crystals and molecules, whose runs had their own cutoff and k-meshes, with no correction. The electrons' responses are plain r²SCAN's. The spectrum is of independent electrons on a finer mesh, with the empty bands raised by HSE06's shift. Tauc's line is fitted where α is 30,000 to 200,000 per cm, and no gap is given where it ends well below the cells' lowest transitions. The index is at 633 nm, from ε∞ in a finite field, with that spectrum's dispersion.", "check_against_measurements": {"summary": "Against measurements on dense films and bulk glasses of oxides and oxynitrides, this method's mean error, and its root-mean-square error in a change, were: density 1% low and 5% (45 cases); Young's modulus 18% low and 21% (29 cases); index 1% high and 3% (34 cases); dielectric constant κ 3% low and 37% (76 cases); Tauc gap 13% low and 23% (31 cases, and 1 with no value). Over amorphous materials of all sorts, they were 1% high and 2% for 50 bond lengths, and 1% high and 13% for 53 coordination numbers. No formation energy or thermal conductivity was compared.", "properties": {"density": {"bar": "met", "least_change_taken_as_resolved": "12%"}, "Young's modulus": {"bar": "missed, with an error in a change of 21% (23% among films), against a bar of 11% and 64% for predicting no change", "least_change_taken_as_resolved": "26%"}, "refractive index": {"bar": "missed, with an error in a change of 4.1% among films, against a bar of 3.5% and 19% for predicting no change", "least_change_taken_as_resolved": "7%"}, "dielectric constant κ": {"bar": "missed, with an error in a change of 37% (45% among films), against a bar of 15% and 90% for predicting no change", "least_change_taken_as_resolved": "57%"}, "Tauc gap": {"bar": "missed, with an error in a change of 23%, against a bar of 9% and 39% for predicting no change", "least_change_taken_as_resolved": "26%"}, "mean bond length": {"bar": "missed, with an error in a change of 2.7% among films, against a bar of 2% and 22% for predicting no change", "least_change_taken_as_resolved": "4%"}, "mean coordination number": {"bar": "missed, with an error in a change of 13% (15% among films), against a bar of 10% and 69% for predicting no change", "least_change_taken_as_resolved": "17%"}}}, "atoms_in_the_cell": {"Al": 38, "Hf": 2, "O": 61}, "density_g_per_cm3": 3.705, "youngs_modulus_gpa": 188.721, "mean_coordination": 4.925, "mean_bond_length_angstrom": 1.845, "formation_energy_ev_per_atom": -3.268, "static_dielectric_constant": 9.637, "refractive_index": 1.713, "tauc_gap_ev": 5.842, "bulk_modulus_gpa": 145.268, "shear_modulus_gpa": 73.519, "electronic_dielectric_constant": 2.891, "hse06_gap_between_levels_at_gamma_ev": 5.622, "failures": [], "structure_from_the_learned_potential": {"cubic_cell_side_angstrom": 10.195, "positions_angstrom": {"Al": [[6.047, 2.604, 2.779], [4.057, 3.441, 8.229], [9.346, 7.046, 6.062], [1.663, 2.303, 8.791], [3.209, 0.173, 6.454], [9.499, 3.685, 6.538], [8.455, 2.707, 4.031], [7.997, 2.972, 0.92], [1.125, 8.768, 5.289], [2.411, 2.986, 5.81], [3.145, 7.201, 1.337], [6.671, 0.238, 0.466], [6.978, 7.855, 4.662], [0.75, 6.622, 3.047], [0.111, 8.042, 0.542], [0.452, 1.198, 4.149], [6.571, 4.108, 8.245], [7.406, 7.51, 0.427], [0.263, 1.0, 0.519], [3.518, 1.507, 3.931], [1.424, 5.095, 7.229], [2.047, 7.235, 8.699], [6.698, 4.885, 5.034], [4.749, 8.611, 8.957], [5.985, 0.324, 4.622], [4.098, 6.06, 6.579], [0.403, 9.722, 7.988], [5.756, 0.894, 7.512], [8.588, 0.006, 5.976], [5.549, 4.824, 0.568], [6.543, 6.833, 7.689], [4.121, 10.159, 1.794], [9.022, 9.131, 2.735], [0.476, 3.747, 1.946], [8.269, 5.616, 2.537], [8.309, 1.641, 8.597], [2.947, 2.806, 1.182], [3.864, 7.889, 4.052]], "Hf": [[9.423, 5.224, 9.175], [3.847, 4.892, 3.243]], "O": [[0.399, 7.15, 4.779], [2.719, 1.99, 7.284], [4.394, 9.981, 7.81], [3.749, 8.555, 2.325], [3.374, 7.742, 9.755], [9.978, 2.343, 2.978], [6.847, 3.705, 10.038], [9.717, 8.754, 6.433], [1.662, 9.679, 6.827], [9.343, 1.57, 5.302], [8.274, 4.013, 5.245], [1.073, 0.703, 9.183], [9.295, 7.412, 2.404], [3.206, 4.413, 6.942], [8.012, 9.277, 4.264], [8.204, 3.223, 7.798], [1.139, 2.493, 0.722], [7.771, 3.725, 2.574], [5.679, 4.092, 3.873], [7.57, 7.367, 6.29], [9.396, 4.187, 0.668], [6.432, 7.958, 9.221], [2.885, 1.231, 2.133], [1.235, 5.703, 9.027], [5.964, 5.18, 6.64], [6.984, 6.002, 1.259], [4.866, 7.379, 7.474], [4.947, 4.803, 9.036], [2.346, 6.7, 7.016], [0.301, 9.684, 3.876], [4.349, 5.9, 1.459], [5.017, 0.864, 3.079], [6.87, 1.653, 1.468], [4.714, 3.402, 1.675], [2.876, 8.971, 4.97], [7.539, 9.084, 1.324], [4.974, 9.889, 0.302], [9.188, 0.529, 7.64], [7.384, 6.253, 4.015], [0.752, 8.374, 9.068], [1.991, 1.383, 4.881], [9.773, 5.608, 7.016], [3.158, 2.848, 9.608], [10.099, 9.672, 1.293], [7.553, 5.644, 8.505], [6.846, 0.236, 6.264], [6.988, 1.755, 4.095], [1.368, 7.128, 1.308], [5.52, 2.649, 7.663], [0.944, 3.943, 5.764], [10.01, 5.111, 2.928], [5.501, 8.711, 4.402], [9.029, 7.057, 10.022], [2.58, 6.587, 3.306], [3.394, 3.243, 4.365], [8.923, 1.692, 0.029], [2.218, 4.124, 2.156], [6.84, 0.739, 8.945], [4.472, 0.963, 5.458], [0.501, 3.506, 8.136], [4.42, 6.296, 4.826]]}}, "structure_relaxed_by_dft": {"cubic_cell_side_angstrom": 10.186, "positions_angstrom": {"Al": [[6.041, 2.596, 2.778], [4.047, 3.431, 8.211], [9.334, 7.042, 6.058], [1.659, 2.306, 8.797], [3.204, 0.17, 6.447], [9.489, 3.69, 6.527], [8.447, 2.702, 4.028], [7.987, 2.964, 0.923], [1.129, 8.76, 5.293], [2.411, 2.991, 5.806], [3.153, 7.192, 1.316], [6.665, 0.234, 0.456], [6.968, 7.845, 4.654], [0.757, 6.61, 3.055], [0.106, 8.02, 0.558], [0.456, 1.195, 4.139], [6.561, 4.112, 8.233], [7.4, 7.496, 0.422], [0.264, 0.996, 0.52], [3.511, 1.498, 3.933], [1.417, 5.096, 7.224], [2.033, 7.236, 8.684], [6.689, 4.884, 5.033], [4.744, 8.607, 8.946], [5.98, 0.322, 4.615], [4.09, 6.061, 6.571], [0.394, 9.708, 7.983], [5.742, 0.896, 7.493], [8.581, 0.002, 5.969], [5.543, 4.816, 0.563], [6.532, 6.835, 7.677], [4.114, 10.144, 1.796], [9.015, 9.121, 2.734], [0.481, 3.743, 1.94], [8.266, 5.606, 2.531], [8.299, 1.647, 8.588], [2.95, 2.803, 1.179], [3.861, 7.879, 4.052]], "Hf": [[9.4, 5.203, 9.159], [3.85, 4.888, 3.241]], "O": [[0.397, 7.144, 4.777], [2.724, 2.002, 7.285], [4.387, 9.973, 7.805], [3.747, 8.535, 2.324], [3.366, 7.74, 9.738], [9.963, 2.335, 2.966], [6.847, 3.704, 10.025], [9.708, 8.748, 6.428], [1.66, 9.668, 6.829], [9.334, 1.566, 5.291], [8.262, 4.007, 5.239], [1.07, 0.701, 9.172], [9.301, 7.405, 2.39], [3.204, 4.421, 6.93], [8.011, 9.261, 4.258], [8.207, 3.236, 7.798], [1.143, 2.491, 0.713], [7.76, 3.716, 2.572], [5.673, 4.084, 3.873], [7.561, 7.37, 6.284], [9.388, 4.177, 0.672], [6.427, 7.953, 9.209], [2.881, 1.228, 2.133], [1.223, 5.706, 9.015], [5.963, 5.178, 6.638], [6.976, 5.994, 1.263], [4.856, 7.378, 7.467], [4.94, 4.797, 9.021], [2.336, 6.704, 6.999], [0.305, 9.671, 3.872], [4.345, 5.893, 1.449], [5.009, 0.858, 3.08], [6.853, 1.647, 1.459], [4.714, 3.401, 1.674], [2.879, 8.975, 4.966], [7.535, 9.073, 1.312], [4.967, 9.874, 0.302], [9.175, 0.533, 7.632], [7.384, 6.244, 4.012], [0.738, 8.366, 9.071], [1.987, 1.384, 4.89], [9.756, 5.606, 7.011], [3.165, 2.846, 9.603], [10.089, 9.662, 1.293], [7.538, 5.651, 8.5], [6.837, 0.231, 6.255], [6.987, 1.743, 4.088], [1.381, 7.124, 1.322], [5.518, 2.65, 7.648], [0.941, 3.946, 5.76], [10.004, 5.101, 2.926], [5.496, 8.707, 4.387], [9.021, 7.037, 10.019], [2.578, 6.563, 3.338], [3.388, 3.239, 4.356], [8.912, 1.685, 0.032], [2.22, 4.122, 2.149], [6.828, 0.741, 8.93], [4.471, 0.963, 5.459], [0.503, 3.509, 8.131], [4.441, 6.294, 4.822]]}}, "run_times": ["melt and quench on the learned potential PET-MAD-S 1.6 (with VASP's single points, to correct its pressure), 6 runs (101 atoms): 2,754 to 8,887 s each on 4 vCPUs (AMD EPYC, Intel Xeon).", "r²SCAN+rVV10 relaxation in VASP, 6 runs (101 atoms): 248 to 354 s each on 16 vCPUs (AMD EPYC, Intel Xeon).", "r²SCAN response to a field in VASP, 4 runs (101 atoms): 515 to 737 s each on 16 vCPUs (AMD EPYC, Intel Xeon).", "r²SCAN+rVV10 force constants in VASP, 4 runs (101 atoms): 408 to 792 s each on 16 vCPUs (AMD EPYC).", "r²SCAN+rVV10 elastic constants in VASP, 6 runs (101 atoms): 553 to 1,425 s each on 16 vCPUs (AMD EPYC, Intel Xeon).", "HSE06 levels in VASP, 4 runs (101 atoms): 92 to 135 s each on 16 vCPUs (AMD EPYC).", "r²SCAN optical spectrum in VASP, 4 runs (101 atoms): 349 to 609 s each on 16 vCPUs (AMD EPYC, Intel Xeon)."]}